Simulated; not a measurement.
{"formula": "Ca3MoO6", "space_group": "C2/m", "property": "refractive index and optical absorption", "method": {"name": "r²SCAN by independent particles, moved to HSE06's gap, without excitons, local fields, phonons or spin–orbit coupling", "program": "dft", "known_error": "In our tests on 54 crystals with direct gaps over 1.2 eV, it missed the refractive index measured below the gap by 3% on average, while Abbe numbers were about a quarter too high, and absorption near the edge was often only half the measured."}, "notes": ["The onsets share the error of HSE06's gap. In our tests on 25 oxides of early transition metals to which it gave 2 to 4 eV, HSE06 missed the measured gap, mostly an edge of absorption, by 0.4 eV on average, and was usually too wide.", "Coordinates of k are in the reciprocal axes of the conventional cell.", "The remaining notes are on the crystal's structure and ground state.", "The gap in r²SCAN is typically 20 to 30% too narrow, by our tests."], "caution": "The crystal's structure or ground state is in some doubt; see the notes after the results.", "structure": {"cell": {"a": 9.689, "b": 5.7, "c": 5.658, "beta": 123.59}, "sites": [["Ca", "2a", 0, 0, 0], ["Ca", "4i", 0.2466, 0, 0.7164], ["Mo", "2d", 0, 0.5, 0.5], ["O", "4i", 0.2816, 0, 0.1576], ["O", "8j", 0.0704, 0.2651, 0.3455]], "relaxed_in": "r²SCAN", "starting_structure": "a calculated one from the Alexandria database"}, "values": {"refractive_index_at_long_wavelengths": 2.12, "electronic_permittivity": 4.5, "refractive_index_at_589_nm": 2.21, "refractive_index_at_589_nm_by_polarisation": {"along b": 2.19, "at 17° from c": 2.19, "at 50° from a": 2.25}, "birefringence_at_long_wavelengths": 0.05, "birefringence_at_589_nm": 0.064, "abbe_number": 17, "onset_of_direct_absorption_at_1_per_μm_eV": 4.04, "onset_above_band_gap_eV": 0.31, "onset_of_direct_absorption_at_10_per_μm_eV": 4.15, "direct_absorption_at_589_nm_per_μm": 0, "efficiency_of_an_ideal_solar_cell_0.5_μm_thick_by_direct_absorption_percent": 0.1}, "ground_state": {"method": "r²SCAN", "program": "dft", "energy_above_hull_meV_per_atom": 44, "magnetic_order": "none"}, "notes_on_the_results": {"notes": ["Every transition is moved up by 1.00 eV, which makes the least direct gap 3.74 eV, as in HSE06. That is also its band gap, to within 0.02 eV.", "The transition across r²SCAN's least direct gap, at the zone-boundary point k = (1, 0, 0), is forbidden or nearly so: its Kane energy 2|p|²/m is under 0.01 eV. The first transition at that point whose mean Kane energy is 1 eV or more lies 1.50 eV higher.", "Some polarisation reaches 1 per μm at 3.95 eV, and at 4.06 eV all of them do, a spread of 0.11 eV. The first polarisation lies along b and the last at 53° from a, 90° apart.", "Up to 11 eV, the mean ε₂, smoothed, has peaks of 6.9 at 4.8 eV and 6.9 at 9.1 eV.", "The remaining notes are on the crystal's structure and ground state.", "The crystal lies 44 meV per atom above another structure of this formula, one from Alexandria in space group R-3."]}, "run_times": {"this_property": ["HSE06 single point with band energies (10 atoms, 4×4×4 k-mesh, bands at 2 k-points): 14 s on 16 vCPUs (AMD EPYC).", "r²SCAN single point with independent-particle optics, 2 runs (10 atoms, 5×5×5 k-mesh): 12 s (1 k-point for the optics, 36 empty bands) and 3.2 min (50 empty bands) on 4 vCPUs (AMD EPYC).", "Together these used 17 vCPU-minutes."]}}